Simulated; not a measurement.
{"material": "amorphous Si₀.₆Ca₀.₄O₁.₆ on GaP", "family": "amorphous insulators on silicon, germanium and other cubic channels", "design": {"channel": "GaP", "host": "Si", "guest": "Ca", "share": 0.4, "nitrogen": 0}, "what": "one periodic stack of amorphous Si₀.₆Ca₀.₄O₁.₆ and GaP(001), with two interfaces", "formula": "Ca20Ga48O92P40Si30", "method": "A stack is periodic, with two abrupt interfaces on GaP(001), and has no native oxide, interlayer, hydrogen or fixed charge. Both of the channel's faces end in Ga. The insulator has just enough extra anions to take the electrons of the faces' cut bonds. The insulator was melted and quenched between the faces by the learned potential PET-MAD, with every mass set to 25 u, under restraints that keep the channel whole, its back bonds free of anions, the anions apart and the film unpolarised. Then r²SCAN relaxed it for up to about eight steps at one k-point, with the channel's inner planes held, and lined up the two sides by the potentials at their atoms. The insulator's edges are medians over 6 cells of the glass alone, which PET-MAD quenched and r²SCAN relaxed. They are from PBE0 with 1/ε∞ of exact exchange, in one snapshot of PET-MAD's zero-point and 300 K vibrations. The channel's edges are HSE06's at r²SCAN's lattice, with the valence edge raised as spin–orbit coupling raises r²SCAN's. The code is our DFT code, but for the channel's lattice and spin–orbit shift and the glass's ε∞, which are VASP's.", "check_against_measurements": {"summary": "This method failed its check, against internal photoemission from one group on 12 channels and photoemission from seven groups on silicon. Between channels, a change in the insulator's conduction edge over the channel's valence edge was 0.68 eV off (root mean square), where 0.5 was allowed and predicting no change gives 0.70. A change of insulator was 0.69 eV off for electrons, against 0.64, and 0.87 for holes, against 0.92. Without silica, both were about twice as far off as predicting no change. Against internal photoemission, the conduction edges of insulators other than silica lay 0.5 eV too low on silicon, on average, and 0.5 eV too high on germanium. Barriers for holes were 0.7 eV too high on average, and Al₂O₃'s and HfO₂'s on silicon 0.9 to 2.3 eV too high. Nine of the alloy channels weren't compared, SiGe among them. The channel's gap, which the barrier for electrons subtracts, is unchecked, as are the density, the permittivity and the bonds.", "properties": {}}, "caveats": ["The potential feels no long-range field, and it sets where the ions near the interface end up, and so the interface's dipole. Melting eight pairs again in r²SCAN moved their mean barriers by up to 0.7 eV, and the standard errors leave that out.", "A stack has a gap if r²SCAN gives it over 0.3 eV at its one k-point. The others are averaged in, and the mean is unsound if they are the majority.", "By our own rule, a cell is partly crystallised if its cations' strongest Bragg peak is over half a perfect crystal's. Glassy ones have 0.15 to 0.4 of it, and some lie between.", "The hybrid's gaps of these glasses can miss those of real films by about 2 eV either way. Silica's is 9.9 eV against a measured 8.9 (Afanas'ev and Stesmans, 2000)."], "this_stack": {"electron_barrier_ev": 2.657, "hole_barrier_ev": 2.991, "r2scan_gap_at_one_k_point_ev": 2.227}, "mean_of_all_stacks": {"electron_barrier_ev": 2.4, "hole_barrier_ev": 3.248, "percent_with_a_gap": 100.0}, "partly_crystallised": false, "strongest_bragg_peak_of_the_cations": 0.244, "mean_atom_of_the_channel_faces": {"bonds_to_insulator_anions": 2.0, "bonds_to_insulator_cations": 0.0, "bonds_along_the_face": 0.0, "share_with_under_four_bonds": 0.062}, "largest_force_left_ev_angstrom": 0.121, "quench_ps": 13.8, "structure_from_learned_potential": {"lattice_angstrom": [[10.9, 0.0, 0.0], [0.0, 10.9, 0.0], [0.0, 0.0, 34.971]], "sites_fractional": [["Ga", 0.0126, 0.98, 0.3817], ["Ga", 0.2889, 0.279, 0.3925], ["Ga", 0.0216, 0.4953, 0.3893], ["Ga", 0.213, 0.7214, 0.3895], ["Ga", 0.5071, 0.0108, 0.3875], ["Ga", 0.7212, 0.217, 0.3959], ["Ga", 0.4785, 0.48, 0.3769], ["Ga", 0.7914, 0.7832, 0.3945], ["P", 0.1369, 0.3678, 0.3505], ["P", 0.3777, 0.1313, 0.3502], ["P", 0.1298, 0.8577, 0.3442], ["P", 0.3753, 0.6382, 0.3502], ["P", 0.6339, 0.3659, 0.3519], ["P", 0.8798, 0.1296, 0.3545], ["P", 0.6336, 0.8723, 0.3536], ["P", 0.8785, 0.6222, 0.3551], ["Ga", 0.0014, 0.2508, 0.3128], ["Ga", 0.2536, 0.0023, 0.3113], ["Ga", 0.9926, 0.74, 0.3102], ["Ga", 0.2513, 0.5013, 0.3115], ["Ga", 0.5012, 0.2496, 0.3105], ["Ga", 0.7532, 0.0026, 0.3137], ["Ga", 0.5076, 0.7566, 0.312], ["Ga", 0.754, 0.5023, 0.3133], ["P", 0.125, 0.125, 0.2727], ["P", 0.375, 0.375, 0.2727], ["P", 0.125, 0.625, 0.2727], ["P", 0.375, 0.875, 0.2727], ["P", 0.625, 0.125, 0.2727], ["P", 0.875, 0.375, 0.2727], ["P", 0.625, 0.625, 0.2727], ["P", 0.875, 0.875, 0.2727], ["Ga", 0.0, 0.0, 0.2338], ["Ga", 0.25, 0.25, 0.2338], ["Ga", 0.0, 0.5, 0.2338], ["Ga", 0.25, 0.75, 0.2338], ["Ga", 0.5, 0.0, 0.2338], ["Ga", 0.75, 0.25, 0.2338], ["Ga", 0.5, 0.5, 0.2338], ["Ga", 0.75, 0.75, 0.2338], ["P", 0.125, 0.375, 0.1948], ["P", 0.375, 0.125, 0.1948], ["P", 0.125, 0.875, 0.1948], ["P", 0.375, 0.625, 0.1948], ["P", 0.625, 0.375, 0.1948], ["P", 0.875, 0.125, 0.1948], ["P", 0.625, 0.875, 0.1948], ["P", 0.875, 0.625, 0.1948], ["Ga", 0.0, 0.25, 0.1558], ["Ga", 0.25, 0.0, 0.1558], ["Ga", 0.0, 0.75, 0.1558], ["Ga", 0.25, 0.5, 0.1558], ["Ga", 0.5, 0.25, 0.1558], ["Ga", 0.75, 0.0, 0.1558], ["Ga", 0.5, 0.75, 0.1558], ["Ga", 0.75, 0.5, 0.1558], ["P", 0.125, 0.125, 0.1169], ["P", 0.375, 0.375, 0.1169], ["P", 0.125, 0.625, 0.1169], ["P", 0.375, 0.875, 0.1169], ["P", 0.625, 0.125, 0.1169], ["P", 0.875, 0.375, 0.1169], ["P", 0.625, 0.625, 0.1169], ["P", 0.875, 0.875, 0.1169], ["Ga", 0.0, 0.0004, 0.0773], ["Ga", 0.256, 0.2448, 0.0803], ["Ga", 0.9999, 0.5029, 0.079], ["Ga", 0.2479, 0.7492, 0.0756], ["Ga", 0.4933, 0.0063, 0.0791], ["Ga", 0.7473, 0.2519, 0.0765], ["Ga", 0.5005, 0.4995, 0.0727], ["Ga", 0.7386, 0.757, 0.0784], ["P", 0.1386, 0.3799, 0.0435], ["P", 0.3866, 0.1409, 0.0404], ["P", 0.1128, 0.8704, 0.0354], ["P", 0.3732, 0.6352, 0.0317], ["P", 0.6261, 0.3579, 0.0305], ["P", 0.8762, 0.1284, 0.0379], ["P", 0.6166, 0.8866, 0.0393], ["P", 0.8688, 0.6315, 0.0424], ["Ga", 0.0141, 0.2591, 0.0071], ["Ga", 0.2518, 0.0126, 0.0114], ["Ga", 0.9514, 0.7675, 0.9972], ["Ga", 0.269, 0.4743, 0.998], ["Ga", 0.56, 0.21, 0.9752], ["Ga", 0.7563, 0.9947, 0.9994], ["Ga", 0.4779, 0.7954, 0.9954], ["Ga", 0.7656, 0.4966, 0.0032], ["Si", 0.1038, 0.2501, 0.8055], ["O", 0.4069, 0.6852, 0.7818], ["O", 0.5722, 0.3187, 0.9322], ["O", 0.0607, 0.8108, 0.8021], ["Si", 0.0032, 0.3261, 0.4655], ["Si", 0.1925, 0.3538, 0.5247], ["O", 0.8268, 0.6259, 0.8412], ["O", 0.417, 0.219, 0.8322], ["Ca", 0.9881, 0.9611, 0.4724], ["O", 0.1688, 0.1182, 0.805], ["Ca", 0.1262, 0.9697, 0.76], ["O", 0.6083, 0.6065, 0.8132], ["Si", 0.6043, 0.6333, 0.9325], ["O", 0.6802, 0.4382, 0.865], ["O", 0.9921, 0.1245, 0.5725], ["O", 0.2114, 0.3509, 0.8172], ["O", 0.2831, 0.8206, 0.832], ["O", 0.5104, 0.495, 0.7489], ["O", 0.9853, 0.6883, 0.5628], ["O", 0.8925, 0.3303, 0.4968], ["Ca", 0.7418, 0.8679, 0.5649], ["Si", 0.1103, 0.1046, 0.9352], ["Ca", 0.7789, 0.3854, 0.9192], ["Si", 0.0136, 0.5041, 0.9543], ["O", 0.7168, 0.7095, 0.5159], ["O", 0.3772, 0.4131, 0.4106], ["O", 0.2404, 0.0517, 0.9189], ["O", 0.9085, 0.8929, 0.4124], ["O", 0.621, 0.096, 0.4147], ["O", 0.2483, 0.2394, 0.6515], ["O", 0.9865, 0.6509, 0.9594], ["O", 0.4847, 0.5486, 0.9296], ["O", 0.3663, 0.3038, 0.7618], ["O", 0.8181, 0.2183, 0.8873], ["O", 0.7807, 0.7113, 0.6017], ["Si", 0.0453, 0.7481, 0.524], ["O", 0.3555, 0.9168, 0.974], ["O", 0.3522, 0.4166, 0.6944], ["Si", 0.6888, 0.5632, 0.526], ["O", 0.0065, 0.2821, 0.8402], ["Si", 0.7946, 0.7752, 0.4812], ["O", 0.8278, 0.0164, 0.6171], ["O", 0.5621, 0.5385, 0.5451], ["O", 0.3858, 0.0654, 0.5799], ["O", 0.2218, 0.0601, 0.7048], ["O", 0.4014, 0.9656, 0.4256], ["Ca", 0.6605, 0.9308, 0.9055], ["O", 0.4559, 0.9754, 0.9024], ["O", 0.5954, 0.9366, 0.6116], ["O", 0.7394, 0.2761, 0.4442], ["O", 0.1458, 0.0055, 0.4153], ["Si", 0.6921, 0.5775, 0.8514], ["O", 0.4433, 0.3678, 0.6237], ["O", 0.3499, 0.3724, 0.8992], ["O", 0.6793, 0.0733, 0.6752], ["O", 0.1348, 0.5937, 0.4128], ["O", 0.9233, 0.4074, 0.9805], ["Si", 0.9638, 0.2174, 0.7315], ["O", 0.5375, 0.2737, 0.7119], ["O", 0.232, 0.0081, 0.4792], ["O", 0.7265, 0.9186, 0.785], ["O", 0.1232, 0.1436, 0.9799], ["Ca", 0.249, 0.5703, 0.4692], ["O", 0.715, 0.5591, 0.9553], ["O", 0.3116, 0.4361, 0.5289], ["O", 0.0701, 0.8924, 0.5295], ["Si", 0.3785, 0.0192, 0.9381], ["O", 0.6179, 0.1512, 0.6042], ["Si", 0.3234, 0.3757, 0.6495], ["Ca", 0.9493, 0.6678, 0.8911], ["Ca", 0.3286, 0.0386, 0.8503], ["O", 0.807, 0.5212, 0.5535], ["O", 0.6661, 0.2654, 0.5162], ["Ca", 0.9011, 0.3257, 0.5654], ["O", 0.2167, 0.4688, 0.6344], ["O", 0.1582, 0.4796, 0.9578], ["O", 0.0495, 0.1784, 0.466], ["Ca", 0.857, 0.8063, 0.814], ["Si", 0.8734, 0.6141, 0.5861], ["O", 0.9493, 0.5175, 0.6115], ["Si", 0.2624, 0.9394, 0.4371], ["Si", 0.9538, 0.1949, 0.8738], ["O", 0.7406, 0.7287, 0.441], ["O", 0.0978, 0.372, 0.5585], ["O", 0.2778, 0.2178, 0.4408], ["O", 0.1239, 0.3965, 0.4834], ["Si", 0.6132, 0.9864, 0.8067], ["O", 0.7881, 0.9218, 0.4899], ["O", 0.4186, 0.4625, 0.8166], ["Si", 0.9794, 0.9391, 0.8876], ["Si", 0.5284, 0.0419, 0.5807], ["Ca", 0.1636, 0.5562, 0.579], ["O", 0.0929, 0.8491, 0.8762], ["O", 0.9428, 0.7412, 0.488], ["Si", 0.7423, 0.3419, 0.4851], ["Ca", 0.1697, 0.439, 0.8792], ["Si", 0.6848, 0.0417, 0.6313], ["O", 0.8902, 0.2504, 0.6287], ["O", 0.6462, 0.0419, 0.8483], ["Ca", 0.4063, 0.0978, 0.7372], ["O", 0.2455, 0.7912, 0.4376], ["O", 0.9754, 0.0547, 0.8585], ["Ca", 0.489, 0.3615, 0.5618], ["Ca", 0.1847, 0.0423, 0.5628], ["O", 0.5697, 0.7642, 0.952], ["O", 0.128, 0.6309, 0.854], ["O", 0.8332, 0.2699, 0.7178], ["Si", 0.9456, 0.1171, 0.616], ["O", 0.0594, 0.2164, 0.9086], ["O", 0.9683, 0.3829, 0.4254], ["O", 0.711, 0.4872, 0.4857], ["O", 0.0324, 0.2895, 0.7668], ["Si", 0.3823, 0.8247, 0.7958], ["O", 0.3928, 0.3882, 0.9765], ["O", 0.952, 0.0734, 0.7414], ["O", 0.9733, 0.4736, 0.9108], ["O", 0.5909, 0.0045, 0.5408], ["O", 0.163, 0.6628, 0.5174], ["O", 0.3307, 0.9167, 0.7643], ["Si", 0.1573, 0.1457, 0.6744], ["Ca", 0.6394, 0.0769, 0.4836], ["O", 0.2234, 0.2065, 0.5164], ["Si", 0.3579, 0.3286, 0.8085], ["O", 0.0674, 0.0764, 0.642], ["Ca", 0.7406, 0.0718, 0.7375], ["Si", 0.2001, 0.1539, 0.4728], ["O", 0.6522, 0.6678, 0.8892], ["Ca", 0.6878, 0.2835, 0.6703], ["O", 0.8411, 0.8709, 0.9766], ["Si", 0.1424, 0.7679, 0.8383], ["Si", 0.4467, 0.3758, 0.7279], ["Si", 0.4418, 0.4035, 0.9325], ["Ca", 0.6038, 0.2418, 0.8628], ["O", 0.0112, 0.994, 0.9299], ["O", 0.4996, 0.8881, 0.8166], ["O", 0.6701, 0.0841, 0.9637], ["O", 0.4154, 0.1433, 0.9587], ["O", 0.8563, 0.8608, 0.8836], ["O", 0.0626, 0.2425, 0.696], ["Ca", 0.0321, 0.3976, 0.6535], ["O", 0.5687, 0.085, 0.7749], ["Si", 0.4877, 0.5632, 0.79]]}, "structure_after_r2scan": {"lattice_angstrom": [[10.9, 0.0, 0.0], [0.0, 10.9, 0.0], [0.0, 0.0, 34.971]], "sites_fractional": [["Ga", 0.0086, 0.9812, 0.3816], ["Ga", 0.2863, 0.2819, 0.393], ["Ga", 0.02, 0.4991, 0.3898], ["Ga", 0.2129, 0.7241, 0.3905], ["Ga", 0.5045, 0.0123, 0.3884], ["Ga", 0.7184, 0.2187, 0.3968], ["Ga", 0.4779, 0.4809, 0.3777], ["Ga", 0.7869, 0.7853, 0.3944], ["P", 0.1348, 0.3702, 0.351], ["P", 0.3763, 0.1335, 0.3508], ["P", 0.1296, 0.8599, 0.3447], ["P", 0.3742, 0.6392, 0.3507], ["P", 0.633, 0.367, 0.3522], ["P", 0.8778, 0.1316, 0.3549], ["P", 0.6302, 0.8741, 0.3538], ["P", 0.877, 0.6246, 0.3555], ["Ga", 0.0013, 0.2513, 0.3129], ["Ga", 0.254, 0.0031, 0.3115], ["Ga", 0.9929, 0.7406, 0.3104], ["Ga", 0.2511, 0.5015, 0.3118], ["Ga", 0.5011, 0.2502, 0.3108], ["Ga", 0.7522, 0.0029, 0.3139], ["Ga", 0.5068, 0.7564, 0.3119], ["Ga", 0.754, 0.5027, 0.3133], ["P", 0.125, 0.125, 0.2727], ["P", 0.375, 0.375, 0.2727], ["P", 0.125, 0.625, 0.2727], ["P", 0.375, 0.875, 0.2727], ["P", 0.625, 0.125, 0.2727], ["P", 0.875, 0.375, 0.2727], ["P", 0.625, 0.625, 0.2727], ["P", 0.875, 0.875, 0.2727], ["Ga", 0.0, 0.0, 0.2338], ["Ga", 0.25, 0.25, 0.2338], ["Ga", 0.0, 0.5, 0.2338], ["Ga", 0.25, 0.75, 0.2338], ["Ga", 0.5, 0.0, 0.2338], ["Ga", 0.75, 0.25, 0.2338], ["Ga", 0.5, 0.5, 0.2338], ["Ga", 0.75, 0.75, 0.2338], ["P", 0.125, 0.375, 0.1948], ["P", 0.375, 0.125, 0.1948], ["P", 0.125, 0.875, 0.1948], ["P", 0.375, 0.625, 0.1948], ["P", 0.625, 0.375, 0.1948], ["P", 0.875, 0.125, 0.1948], ["P", 0.625, 0.875, 0.1948], ["P", 0.875, 0.625, 0.1948], ["Ga", 0.0, 0.25, 0.1558], ["Ga", 0.25, 0.0, 0.1558], ["Ga", 0.0, 0.75, 0.1558], ["Ga", 0.25, 0.5, 0.1558], ["Ga", 0.5, 0.25, 0.1558], ["Ga", 0.75, 0.0, 0.1558], ["Ga", 0.5, 0.75, 0.1558], ["Ga", 0.75, 0.5, 0.1558], ["P", 0.125, 0.125, 0.1169], ["P", 0.375, 0.375, 0.1169], ["P", 0.125, 0.625, 0.1169], ["P", 0.375, 0.875, 0.1169], ["P", 0.625, 0.125, 0.1169], ["P", 0.875, 0.375, 0.1169], ["P", 0.625, 0.625, 0.1169], ["P", 0.875, 0.875, 0.1169], ["Ga", 1.0, 0.9995, 0.0773], ["Ga", 0.2564, 0.245, 0.08], ["Ga", 0.9993, 0.5027, 0.0789], ["Ga", 0.2474, 0.7494, 0.0756], ["Ga", 0.4932, 0.006, 0.0791], ["Ga", 0.7464, 0.2528, 0.0765], ["Ga", 0.5009, 0.4988, 0.0726], ["Ga", 0.7392, 0.7561, 0.0786], ["P", 0.1362, 0.3783, 0.0433], ["P", 0.3866, 0.1394, 0.0398], ["P", 0.1118, 0.8688, 0.0355], ["P", 0.3716, 0.6337, 0.0317], ["P", 0.6241, 0.3584, 0.0307], ["P", 0.8732, 0.126, 0.0383], ["P", 0.6143, 0.8835, 0.0396], ["P", 0.869, 0.6313, 0.0424], ["Ga", 0.0115, 0.2548, 0.0076], ["Ga", 0.248, 0.0129, 0.0111], ["Ga", 0.9499, 0.7674, 0.9969], ["Ga", 0.2657, 0.4735, 0.998], ["Ga", 0.549, 0.207, 0.9769], ["Ga", 0.751, 0.9931, 0.9997], ["Ga", 0.4743, 0.7948, 0.9955], ["Ga", 0.7642, 0.4972, 0.0033], ["Si", 0.0996, 0.2456, 0.8077], ["O", 0.4038, 0.6838, 0.781], ["O", 0.5675, 0.3166, 0.9338], ["O", 0.0535, 0.8064, 0.8005], ["Si", 0.9974, 0.3327, 0.466], ["Si", 0.1853, 0.3621, 0.5253], ["O", 0.8206, 0.6183, 0.8423], ["O", 0.4132, 0.217, 0.8312], ["Ca", 0.9799, 0.9671, 0.4714], ["O", 0.1637, 0.1133, 0.807], ["Ca", 0.1237, 0.9691, 0.7599], ["O", 0.6037, 0.603, 0.813], ["Si", 0.5989, 0.6316, 0.9329], ["O", 0.6694, 0.4356, 0.8664], ["O", 0.9832, 0.1352, 0.5742], ["O", 0.2077, 0.3478, 0.8169], ["O", 0.2757, 0.8194, 0.8298], ["O", 0.5054, 0.4931, 0.7482], ["O", 0.9766, 0.6996, 0.5642], ["O", 0.8866, 0.3385, 0.4973], ["Ca", 0.7273, 0.8721, 0.5645], ["Si", 0.1031, 0.0939, 0.9364], ["Ca", 0.7731, 0.3838, 0.9203], ["Si", 0.0096, 0.5027, 0.9544], ["O", 0.7062, 0.7167, 0.5158], ["O", 0.3761, 0.4139, 0.411], ["O", 0.2328, 0.0446, 0.919], ["O", 0.9036, 0.8949, 0.4123], ["O", 0.6202, 0.096, 0.4153], ["O", 0.2247, 0.2545, 0.6508], ["O", 0.9829, 0.6498, 0.9591], ["O", 0.479, 0.5469, 0.9317], ["O", 0.3605, 0.3021, 0.7609], ["O", 0.8108, 0.2183, 0.8878], ["O", 0.7697, 0.7167, 0.6019], ["Si", 0.0349, 0.757, 0.5246], ["O", 0.3521, 0.9153, 0.9744], ["O", 0.3419, 0.421, 0.6942], ["Si", 0.6822, 0.5698, 0.526], ["O", 0.0099, 0.2809, 0.8441], ["Si", 0.7852, 0.7823, 0.4813], ["O", 0.8158, 0.0235, 0.6171], ["O", 0.5568, 0.5452, 0.5458], ["O", 0.3721, 0.0642, 0.5816], ["O", 0.2158, 0.071, 0.7043], ["O", 0.3954, 0.972, 0.4265], ["Ca", 0.6534, 0.9255, 0.9046], ["O", 0.4491, 0.9704, 0.902], ["O", 0.5842, 0.94, 0.6119], ["O", 0.7303, 0.2779, 0.4458], ["O", 0.1375, 0.0068, 0.417], ["Si", 0.6843, 0.5733, 0.8519], ["O", 0.4241, 0.3738, 0.6218], ["O", 0.3473, 0.3712, 0.8995], ["O", 0.6691, 0.0735, 0.676], ["O", 0.1328, 0.5971, 0.4136], ["O", 0.9191, 0.4089, 0.9812], ["Si", 0.9552, 0.2139, 0.734], ["O", 0.5263, 0.2747, 0.7097], ["O", 0.227, 0.0145, 0.4803], ["O", 0.7203, 0.9128, 0.7862], ["O", 0.1198, 0.1306, 0.9814], ["Ca", 0.2435, 0.5806, 0.4707], ["O", 0.711, 0.5593, 0.9555], ["O", 0.3046, 0.4444, 0.5289], ["O", 0.0591, 0.9015, 0.5293], ["Si", 0.3719, 0.0151, 0.9376], ["O", 0.6029, 0.1551, 0.6053], ["Si", 0.309, 0.3863, 0.649], ["Ca", 0.9458, 0.6643, 0.8907], ["Ca", 0.3273, 0.0347, 0.8495], ["O", 0.8019, 0.5302, 0.5529], ["O", 0.6618, 0.2743, 0.5181], ["Ca", 0.8932, 0.3346, 0.566], ["O", 0.2059, 0.4852, 0.6358], ["O", 0.1542, 0.4781, 0.9581], ["O", 0.043, 0.1849, 0.4669], ["Ca", 0.8504, 0.7927, 0.8119], ["Si", 0.8651, 0.6218, 0.5864], ["O", 0.9405, 0.5238, 0.6115], ["Si", 0.2567, 0.944, 0.4382], ["Si", 0.948, 0.1932, 0.8761], ["O", 0.7323, 0.7355, 0.4412], ["O", 0.0912, 0.3809, 0.5594], ["O", 0.2713, 0.223, 0.4415], ["O", 0.1169, 0.4041, 0.4841], ["Si", 0.6066, 0.9845, 0.8063], ["O", 0.7791, 0.9286, 0.4905], ["O", 0.4128, 0.4608, 0.8157], ["Si", 0.9726, 0.9345, 0.8869], ["Si", 0.5154, 0.0458, 0.5815], ["Ca", 0.1549, 0.567, 0.5795], ["O", 0.0866, 0.8472, 0.8744], ["O", 0.9326, 0.7471, 0.4888], ["Si", 0.7365, 0.3481, 0.4859], ["Ca", 0.1676, 0.4385, 0.879], ["Si", 0.6725, 0.046, 0.6316], ["O", 0.8765, 0.257, 0.6303], ["O", 0.6369, 0.0414, 0.8479], ["Ca", 0.4063, 0.097, 0.7338], ["O", 0.2424, 0.7952, 0.4389], ["O", 0.9679, 0.0545, 0.8598], ["Ca", 0.4815, 0.3694, 0.5615], ["Ca", 0.1739, 0.049, 0.5622], ["O", 0.5656, 0.7635, 0.9521], ["O", 0.123, 0.6288, 0.853], ["O", 0.8203, 0.2609, 0.7229], ["Si", 0.9329, 0.1243, 0.6171], ["O", 0.0469, 0.2095, 0.9128], ["O", 0.962, 0.3877, 0.4257], ["O", 0.7035, 0.4933, 0.4857], ["O", 0.0215, 0.2825, 0.7702], ["Si", 0.3765, 0.8236, 0.794], ["O", 0.3883, 0.3835, 0.9773], ["O", 0.9502, 0.068, 0.7415], ["O", 0.9695, 0.4707, 0.911], ["O", 0.5789, 0.0126, 0.5414], ["O", 0.1529, 0.6719, 0.5184], ["O", 0.327, 0.9142, 0.7619], ["Si", 0.1433, 0.1553, 0.6752], ["Ca", 0.6326, 0.0854, 0.4842], ["O", 0.2162, 0.2144, 0.5172], ["Si", 0.3536, 0.3261, 0.8075], ["O", 0.0512, 0.0828, 0.6444], ["Ca", 0.7395, 0.0579, 0.7374], ["Si", 0.1936, 0.16, 0.4736], ["O", 0.6432, 0.6653, 0.8892], ["Ca", 0.6899, 0.2839, 0.6738], ["O", 0.8364, 0.869, 0.9774], ["Si", 0.1361, 0.7653, 0.8367], ["Si", 0.4377, 0.3767, 0.7267], ["Si", 0.438, 0.401, 0.9334], ["Ca", 0.5948, 0.2396, 0.8644], ["O", 0.0058, 0.9825, 0.9301], ["O", 0.4907, 0.8888, 0.8162], ["O", 0.6609, 0.0818, 0.9651], ["O", 0.4078, 0.1412, 0.9571], ["O", 0.8499, 0.8559, 0.8826], ["O", 0.0483, 0.2493, 0.6981], ["Ca", 0.0275, 0.4031, 0.653], ["O", 0.565, 0.0796, 0.7732], ["Si", 0.4832, 0.5611, 0.7894]]}, "definitions": "The barrier for holes is the channel's valence edge less the insulator's, and that for electrons is the insulator's conduction edge less the channel's. By our own rule, the glass's valence edge passes over one filled level for every 20 anions, which in oxides usually puts it 0.2 to 0.7 eV under the highest, and with nitrogen can put it further. Its conduction edge passes over up to as many empty levels that are spread over fewer than ten atoms.", "run_times": ["r²SCAN and HSE06 on the channel's crystal in our DFT code (8 atoms): 15 s on 16 vCPUs (AMD EPYC).", "melt, quench and vibrations of the glass with PET-MAD, 6 runs (117 atoms): 1,856 to 2,880 s each on 4 vCPUs (AMD EPYC).", "r²SCAN relaxation of the glass in our DFT code, 6 runs (117 atoms): 149 to 402 s each on 16 vCPUs (AMD EPYC).", "levels of the glass in our DFT code, once with HSE06 and twice with dielectric-dependent PBE0, 6 runs (117 atoms): 276 to 575 s each on 16 vCPUs (AMD EPYC).", "melt and quench of the insulator on the channel with PET-MAD, 10 runs (230 atoms): 533 to 1,181 s each on 16 vCPUs (AMD EPYC, Intel Xeon).", "r²SCAN relaxation of the stack in our DFT code, 10 runs (230 atoms): 179 to 466 s each on 16 vCPUs (Intel Xeon)."]}